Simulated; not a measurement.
{"formula": "Cs3Tl2Cl9", "space_group": "R-3c", "property": "electric field gradients and quadrupole couplings", "method": {"name": "r²SCAN+rVV10", "program": "dft", "known_error": "In our tests on 74 crystals, 83 quadrupole couplings of various elements lay typically 10% from the measured ones, and within 25% four times in five, though small ones can be far off."}, "notes": ["The gradients are for atoms at rest. Vzz is the tensor's principal value of largest size. A coupling is the size of eQVzz/h, for the isotope's tabulated quadrupole moment Q (Stone, IAEA, INDC(NDS)-0833, 2021). A site's number counts its element's sites in the structure's order.", "Spin–orbit coupling is left out, which can move the gradients at and beside Tl. In our tests it moved some heavy elements' by next to nothing, and Bi's in Bi₂Se₃ by over half.", "We haven't compared a gradient at Tl with measurement, so the known error doesn't cover it.", "The remaining notes are on the crystal's structure and ground state.", "The gap of a halide in r²SCAN+rVV10 is typically 25 to 35% too narrow, by our tests."], "values": {"sites": {"Cs": {"Vzz_1e21_V_per_m2": 1.36, "asymmetry": 0.22, "isotope": "133Cs", "quadrupole_coupling_size_MHz": 0.113, "highest_NQR_line_MHz": 0.024}, "Tl": {"Vzz_1e21_V_per_m2": 12.0, "asymmetry": 0.0}, "Cl1": {"Vzz_1e21_V_per_m2": -9.52, "asymmetry": 0.16, "Vzz_axis": "at right angles to c", "isotope": "35Cl", "quadrupole_coupling_size_MHz": 18.8, "highest_NQR_line_MHz": 9.44}, "Cl2": {"Vzz_1e21_V_per_m2": 17.5, "asymmetry": 0.08, "Vzz_axis": "towards a neighbouring Tl", "isotope": "35Cl", "quadrupole_coupling_size_MHz": 34.5, "highest_NQR_line_MHz": 17.3}}}, "structure": {"cell": {"a": 12.75, "c": 18.102}, "sites": [["Cs", "18e", 0.3384, 0, 0.25], ["Tl", "12c", 0, 0, 0.1474], ["Cl", "18e", 0.8422, 0, 0.25], ["Cl", "36f", 0.0036, 0.1783, 0.4134]], "relaxed_in": "r²SCAN+rVV10", "starting_structure": "a measured one from the Crystallography Open Database"}, "ground_state": {"method": "r²SCAN+rVV10", "program": "dft", "energy_above_hull_meV_per_atom": 0, "magnetic_order": "none"}, "notes_on_the_results": {"notes": ["By Löwdin's projections, Cl1's p orbital along the axis of Vzz holds 1.90 electrons, and the two across it 1.74 each on average; Cl2's p orbital along the axis of Vzz holds 1.60 electrons, and the two across it 1.89 each on average. These counts move charge from anions to cations, so they compare only between sites with like neighbours, and to about 0.03 electron. In our tests such counts followed large changes of a gradient, but not always those of about 10%."]}, "run_times": {"this_property": ["r²SCAN+rVV10 single point with electric field gradients (28 atoms, 50 k-points): 12 s on 16 vCPUs (AMD EPYC).", "r²SCAN+rVV10 single point (28 atoms, 50 k-points): 20 s on 16 vCPUs (AMD EPYC).", "Together these used 8.5 vCPU-minutes."]}}